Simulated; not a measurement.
{"step": "SiF3I* → SiF3* + I*", "face": "NiSi(010)", "about": "Part of a network of reactions for the thermal atomic layer deposition of NiSi on itself. The slab was cut from the crystal at rev-vdW-DF2's lattice (a = 5.156, b = 3.364, c = 5.600 Å), and is 6.7 Å thick, with its lowest 40% of atoms held and Ni and Si outermost. In rev-vdW-DF2 its surface energy is 16% above that of the lowest face that was tried, (111), at chemical potentials midway between those of the film's equilibria with its two neighbouring solids. In rev-vdW-DF2's tests of this slab with Cl, CO and an adatom, a finer k-mesh than the energies' moved an energy of adsorption by up to 0.01 eV (0.9%), a wider cell (where the site was the same) by 0.05 eV (3.9%), and more held layers by 0.03 eV (2.3%), where the percentages are of those energies' mean size. Large adsorbates in the wide cell also shift the top atoms sideways, by up to 0.5 Å, which those tests don't cover. ", "method": "Plane-wave PAW DFT in our DFT code. rev-vdW-DF2 made the structures and vibrations, from starts that learned potentials proposed, and r²SCAN+rVV10, optB88-vdW and RPBE are single points on those structures. optB88-vdW is close kin to rev-vdW-DF2, so their agreement shows little, and RPBE has no dispersion, so it binds large fragments too weakly. A star marks what is adsorbed. Each fragment is alone in its cell on a clean face, where a film that grows is crowded and rough. Energies are electronic, with no zero-point energy unless they say so. The slab is Ni40Si40, with its lowest 32 atoms held, in a cell of 1.16 nm² by 25 Å, with a dipole correction. Its k-mesh is 2×2 shifted for structures and 3×3 shifted for energies, which are extrapolated from a Gaussian smearing of 0.2 eV. Each energy had a search for lower electronic states. rev-vdW-DF2's also tested for a magnet, and the other methods have spin only where it found one. Wavenumbers are with the slab held still, so by the reduced mass the stretch of a bond to one of its atoms is too low, by up to about half where that atom is much the lighter. Reactants and products are each at their lowest found, and apart, from runs that aren't among those timed here. For a metal complex that any cycle doses, a whole silane, H2, O2, O3 and N2O, that is only among the forms in which it lands from the gas. Free molecules and solids were relaxed in rev-vdW-DF2 too, in cells and meshes of their own, and each method has one cutoff for them and the slab. Atoms count as bonded within 1.22 times the sum of their covalent radii plus 0.1 Å, and hollows of different stacking aren't told apart.", "search": "The learned potential PET-MAD began 18 scans and 40 guesses with the bonds half made, and refined the lowest, which it also tried at 24 other places. Another learned potential climbed from 32 copies of the lowest tops. DFT tried 3 of the lowest paths, and a lower one may exist. Moves between sites and conformers are taken to be faster than the step. One calculator jumped between all these structures, which is the likely cause of any warning on its trajectory's energy.", "known_errors": ["Against 15 barriers of small molecules on Ru, Rh, Ir and NiAl, derived from measurements (three are those of functionals that match molecular beams, one of them RPBE), the mean absolute error was 0.41 eV (46% of the mean size) in rev-vdW-DF2, 0.50 (55%) in r²SCAN+rVV10, 0.35 (39%) in optB88-vdW and 0.16 (18%) in RPBE. On average rev-vdW-DF2 put the 7 from the gas 0.56 eV (77%) too low, the 5 splittings on the surface 0.29 eV (31%) too low and the 3 recombinations 0.28 eV (22%) too high. In rev-vdW-DF2, 29 differences between them of over 0.2 eV (0.87 on average) were 58% off, and 86% had the right sign. So rev-vdW-DF2 missed our pass mark (0.2 eV and 25%, with differences under 50% off and 85% right in sign). RPBE met it. Trends between faces are barely tested. No measured case had a halogen, a precursor or a large ligand, or was on Mo or a silicide.", "A random 162 steps were searched again on PET-MAD alone, about three times as hard and from another seed. In rev-vdW-DF2 its top was over 0.1 eV lower (about 14% of a typical barrier) in 24, and that much higher in 11. Only 10 of the lower ones were converged saddles that lead to the products, and those were at most 0.5 eV lower.", "As a test of the program alone, VASP made r²SCAN+rVV10 single points on the same structures for 1099 steps of smaller fragments without spin. Its barriers differed from our DFT code's by a mean 0.004 eV (0.6% of their mean size), and by at most 0.03."], "outcome": "The top is a saddle that was converged on DFT's forces, with a negative curvature along its mode. DFT relaxations from its two sides gave the structures before and after it. Those could stop at 0.05 eV/Å, so either may be a shelf and no true minimum.", "top_above_the_reactants_eV": {"rev-vdW-DF2": 0.26, "r²SCAN+rVV10": 0.28, "optB88-vdW": 0.28, "RPBE": 0.42, "range": "0.16 eV, 52% of their mean size (0.02 eV without RPBE)"}, "top_above_the_free_molecule_eV": {"rev-vdW-DF2": -0.14, "r²SCAN+rVV10": -0.18, "optB88-vdW": -0.19, "RPBE": 0.64, "range": "0.83 eV, 289% of their mean size (0.05 eV without RPBE)", "signs": "differ, but only by RPBE's"}, "reaction_energy_eV": {"rev-vdW-DF2": -1.27, "r²SCAN+rVV10": -1.47, "optB88-vdW": -1.24, "RPBE": -1.02, "range": "0.45 eV, 36% of their mean size (0.23 eV without RPBE)", "signs": "agree"}, "rates": {"about": "By transition-state theory, at kT/h over the highest in free energy of the top and the two sides, with no tunnelling, diffusion or count of equivalent paths. Where two fragments meet, a constant is per site, and is to be multiplied by both coverages. The adsorbate's atoms vibrate harmonically on a rigid slab, with imaginary modes and those under 50 cm⁻¹ raised to that, which understates the entropy of what is loosely bound.", "°C": [200, 300, 400], "forward": {"rev-vdW-DF2_zero_point_change_to_the_top_eV": -0.02, "rev-vdW-DF2_prefactor_over_the_top_at_300_°C_per_s": "1.4e+12", "log10_rate_constant_per_s": {"rev-vdW-DF2": [9.5, 10.0, 10.3], "r²SCAN+rVV10": [9.3, 9.8, 10.2], "optB88-vdW": [9.3, 9.8, 10.2], "RPBE": [7.9, 8.6, 9.2], "range": [1.6, 1.4, 1.1], "range_without_RPBE": [0.2, 0.2, 0.1]}}, "backward": {"rev-vdW-DF2_zero_point_change_to_the_top_eV": -0.01, "rev-vdW-DF2_prefactor_over_the_top_at_300_°C_per_s": "1.7e+12", "log10_rate_constant_per_s": {"rev-vdW-DF2": [-4.1, -1.2, 0.8], "r²SCAN+rVV10": [-6.3, -3.1, -0.8], "optB88-vdW": [-3.9, -1.0, 0.9], "RPBE": [-3.1, -0.4, 1.5], "range": [3.2, 2.7, 2.3], "range_without_RPBE": [2.4, 2.1, 1.7]}}, "from_the_gas": {"about": "Of an ideal gas that is trapped at every collision, and then either leaves or takes this step, on 15 sites a nm².", "collisions_per_site_and_s_at_10_Pa": [5500.0, 5000.0, 4600.0], "log10_chance_per_collision": {"rev-vdW-DF2": [-2.9, -3.0, -3.0], "r²SCAN+rVV10": [-2.4, -2.6, -2.6], "optB88-vdW": [-2.3, -2.5, -2.6], "RPBE": [-11.2, -9.9, -8.9], "range": [8.9, 7.4, 6.3], "range_without_RPBE": [0.6, 0.5, 0.4]}}}, "in_rev-vdW-DF2": {"apart": {"SiF3I*": "I to 1 Ni", "SiF3*": "Si to 1 Si", "I*": "I to 1 Ni and 2 Si"}, "along_the_path": {"before": {"eV_against_the_top_on_the_structures_mesh": -0.22, "parting_Si2–I5_Å": 2.43, "bonded": "I to 1 Ni"}, "top": {"eV_against_the_top_on_the_structures_mesh": 0.0, "parting_Si2–I5_Å": 2.55, "bonded": "I to 1 Ni"}, "after": {"eV_against_the_top_on_the_structures_mesh": -1.38, "parting_Si2–I5_Å": 3.74, "bonded": "Si to 1 Si; I to 2 Ni"}}, "at_the_top": {"bonds_to_the_slab_Å": {"I5–Ni(s)": [2.66]}, "own_bonds_Å": {"F1–Si2": 1.6, "Si2–F3": 1.6, "Si2–F4": 1.6, "Si2–I5": 2.55}, "bader_charge_e": -0.11, "bader_charges_e": {"F1": -0.84, "Si2": 2.75, "F3": -0.86, "F4": -0.87, "I5": -0.3}, "work_function_eV": {"clean": 5.01, "with_it": 5.24}, "d_band_centre_of_the_bonded_atoms_when_clean_eV": -1.77, "largest_move_of_a_slab_atom_Å": 0.14, "wavenumbers_cm-1": "87i 14 22 41 61 79 124 146 183 237 330 406 761 863 912", "structure_Å": "F1 0.00 0.00 4.68; Si2 -0.18 -0.02 3.09; F3 -1.04 -1.33 2.85; F4 -0.98 1.34 2.85; I5 2.32 -0.19 2.62; Ni(s) 2.06 -0.79 0.04"}}, "notes": ["SiF3I* is taken as it lands from the gas, with no full bond from its Si to the slab. A form with one may be much lower, and may be the one in which it lands on another face.", "In RPBE the reactant lies above the free molecule at this structure, so that method's rates here mean little."], "run_times": ["a search for a fragment's poses with the learned potential PET-MAD (85 atoms): 561 s on 16 vCPUs (Intel Xeon).", "a search for a step's saddles with the learned potential PET-MAD (85 atoms): 1,290 s on 16 vCPUs (Intel Xeon).", "rev-vdW-DF2 search for a saddle and its ends in our DFT code, with the learned potential PET-MAD choosing the steps, 2 runs (85 atoms): 234 to 1,542 s each on 16 vCPUs (AMD EPYC, Intel Xeon).", "rev-vdW-DF2 relaxation of a slab in our DFT code (80 atoms): 40 s on 16 vCPUs (Intel Xeon).", "rev-vdW-DF2 single point on a slab in our DFT code, with a search for lower electronic states, 3 runs (80 to 85 atoms): 38 to 545 s each on 16 vCPUs (Intel Xeon).", "r²SCAN+rVV10 single point on a slab in our DFT code, with a search for lower electronic states, 2 runs (80 to 85 atoms): 176 to 477 s each on 16 vCPUs (AMD EPYC, Intel Xeon).", "optB88-vdW single point on a slab in our DFT code, with a search for lower electronic states, 2 runs (80 to 85 atoms): 35 to 60 s each on 16 vCPUs (AMD EPYC).", "RPBE single point on a slab in our DFT code, with a search for lower electronic states, 2 runs (80 to 85 atoms): 28 to 35 s each on 16 vCPUs (AMD EPYC).", "searches for saddles and their ends with a learned potential, and not DFT (85 atoms): 23 s on one shared H100.", "rev-vdW-DF2 force constants of an adsorbate by finite differences in our DFT code (85 atoms): 534 s on 16 vCPUs (Intel Xeon)."]}